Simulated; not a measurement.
{"material": "amorphous P₀.₉Sc₀.₁O₂.₄ on 4H-SiC", "family": "amorphous insulators on GaN and silicon carbide", "design": {"channel": "4H-SiC", "host": "P", "guest": "Sc", "share": 0.1, "nitrogen": 0}, "what": "one cell of amorphous P₀.₉Sc₀.₁O₂.₄", "formula": "Sc3O77P29", "method": "Quenched from the melt with the learned potential PET-MAD, which also gave the vibrations, and relaxed with its cell in r²SCAN (our DFT code). The gap with vibrations is from one snapshot, so its difference from the gap at rest is noisy. A gap is at Γ. It passes over one filled level for every 20 anions, and up to as many empty ones that are spread over fewer than ten atoms. The optical permittivity is from r²SCAN in VASP.", "check_against_measurements": {"summary": "Barriers for holes were compared with 18 photoemission values from three groups, mostly of simple oxides on GaN. A change of insulator within one group's values was 0.63 eV off, against 1.03 eV for predicting no change, but among the metal oxides alone it was hardly better than predicting no change. Barriers for electrons failed the same check (1.6 eV off, no better than no change), and oxynitrides, the interface's own dipole and the other properties are unchecked.", "properties": {"barrier for holes": {"bar": "missed, with an error in a change of 0.63 eV, where 0.5 was allowed and predicting no change gives 1.03", "least_change_taken_as_resolved": "0.65 eV"}}, "failed": {"barrier for electrons": "an error in a change of 1.63 eV, against a bar of 0.50 and 1.60 for predicting no change"}}, "known_limit": "Against 12 measured cases on GaN and SiC, ten of this method's conduction edges were within about 0.8 eV, as often high as low. MgO's was about 3 eV too low, and that of an oxide of Al and Ti 1.5 eV too high. So a change in the barrier for electrons between insulators was no better than predicting none.", "caveats": ["By our own rule, a cell is partly crystallised if its cations' strongest Bragg peak is over half a perfect crystal's. Glassy ones have 0.15 to 0.4 of it, and some lie between.", "The hybrid's gaps of these glasses can miss those of real films by about 2 eV either way. Silica's is 9.9 eV against a measured 8.9 (Afanas'ev and Stesmans, 2000), and MgO's barriers on GaN are 2.3 eV for holes and 0.1 for electrons, against a measured 1.2 and 2.8 (Supardan and colleagues, 2019)."], "quench_ps": 13.8, "partly_crystallised": false, "density_g_cm3": 1.592, "optical_permittivity_zz": 1.844, "gap_ev": {"r2scan": 4.461, "hse06": 5.572, "dielectric_dependent_pbe0": 9.557, "dielectric_dependent_pbe0_with_vibrations": 9.095}, "cations": {"P": {"anions_around": 4.0, "median_bond_angstrom": 1.563}, "Sc": {"anions_around": 6.0, "median_bond_angstrom": 2.086}}, "largest_force_left_ev_angstrom": 0.321, "structure_from_learned_potential": {"lattice_angstrom": [[13.327, 0.0, 0.0], [0.0, 13.327, 0.0], [0.0, 0.0, 13.327]], "sites_fractional": [["Sc", 0.5003, 0.8302, 0.6518], ["P", 0.1712, 0.5872, 0.6353], ["P", 0.9765, 0.3919, 0.463], ["O", 0.5958, 0.1206, 0.6208], ["P", 0.1254, 0.1025, 0.572], ["O", 0.2199, 0.5713, 0.5401], ["P", 0.8164, 0.33, 0.5919], ["O", 0.2911, 0.9899, 0.2323], ["O", 0.8887, 0.8046, 0.0366], ["O", 0.9608, 0.717, 0.7008], ["O", 0.722, 0.7446, 0.9749], ["P", 0.9948, 0.0475, 0.7431], ["O", 0.3591, 0.8156, 0.867], ["O", 0.0722, 0.9204, 0.4573], ["O", 0.6537, 0.7845, 0.148], ["O", 0.5904, 0.9751, 0.0236], ["O", 0.1816, 0.6936, 0.6863], ["O", 0.1303, 0.7661, 0.3586], ["P", 0.98, 0.5921, 0.9393], ["P", 0.0138, 0.0155, 0.4119], ["P", 0.6782, 0.6568, 0.6253], ["P", 0.6241, 0.0278, 0.5718], ["O", 0.832, 0.8678, 0.5544], ["O", 0.7987, 0.6652, 0.1262], ["O", 0.8364, 0.8316, 0.8537], ["O", 0.5723, 0.6917, 0.6185], ["O", 0.5867, 0.8652, 0.3494], ["P", 0.8865, 0.7464, 0.1495], ["P", 0.307, 0.902, 0.1456], ["O", 0.1763, 0.213, 0.5738], ["O", 0.4273, 0.9608, 0.3521], ["O", 0.5305, 0.7853, 0.8016], ["O", 0.9502, 0.4953, 0.9811], ["O", 0.1045, 0.3781, 0.5106], ["O", 0.1238, 0.3491, 0.7023], ["O", 0.2923, 0.094, 0.3916], ["O", 0.7498, 0.7238, 0.6796], ["O", 0.9155, 0.017, 0.4776], ["P", 0.3155, 0.9981, 0.346], ["O", 0.7848, 0.3858, 0.694], ["P", 0.4901, 0.925, 0.0184], ["P", 0.5159, 0.9156, 0.4183], ["O", 0.2009, 0.0273, 0.5914], ["O", 0.7545, 0.9774, 0.1185], ["O", 0.7411, 0.031, 0.5359], ["O", 0.0635, 0.6575, 0.9676], ["P", 0.6652, 0.59, 0.4179], ["P", 0.9694, 0.606, 0.7123], ["O", 0.5662, 0.0132, 0.4658], ["O", 0.6603, 0.1454, 0.0769], ["O", 0.3434, 0.7803, 0.643], ["O", 0.7977, 0.2237, 0.5904], ["P", 0.4642, 0.7496, 0.8862], ["O", 0.0363, 0.1149, 0.6477], ["O", 0.2641, 0.9724, 0.847], ["O", 0.4324, 0.9783, 0.9266], ["O", 0.1891, 0.8741, 0.7083], ["O", 0.6234, 0.6097, 0.0688], ["O", 0.2487, 0.9307, 0.0573], ["O", 0.8771, 0.6587, 0.9145], ["O", 0.0029, 0.5653, 0.8132], ["O", 0.0097, 0.0232, 0.3044], ["P", 0.1606, 0.325, 0.5905], ["O", 0.9278, 0.3662, 0.5756], ["O", 0.4299, 0.9368, 0.1136], ["P", 0.8122, 0.9533, 0.483], ["P", 0.6609, 0.0427, 0.1155], ["P", 0.2341, 0.7914, 0.6412], ["O", 0.1047, 0.0209, 0.7895], ["O", 0.0542, 0.5679, 0.6368], ["O", 0.9359, 0.1109, 0.8082], ["O", 0.9632, 0.3059, 0.3973], ["O", 0.7202, 0.6354, 0.5148], ["O", 0.4702, 0.855, 0.5022], ["P", 0.8327, 0.7641, 0.9435], ["Sc", 0.8593, 0.8307, 0.7007], ["P", 0.7778, 0.4968, 0.7406], ["O", 0.6141, 0.9272, 0.6277], ["O", 0.6076, 0.0132, 0.2125], ["O", 0.1845, 0.8033, 0.5376], ["O", 0.8447, 0.821, 0.2222], ["O", 0.7468, 0.5139, 0.3708], ["O", 0.2882, 0.3656, 0.8152], ["O", 0.7562, 0.3995, 0.5159], ["O", 0.2564, 0.9073, 0.4026], ["O", 0.9562, 0.9499, 0.7], ["O", 0.9831, 0.6972, 0.1651], ["P", 0.3724, 0.9284, 0.8383], ["P", 0.1599, 0.9215, 0.8165], ["P", 0.6917, 0.416, 0.4181], ["O", 0.0736, 0.1053, 0.4664], ["O", 0.2115, 0.5183, 0.7268], ["O", 0.2676, 0.3718, 0.6161], ["O", 0.6664, 0.33, 0.3583], ["O", 0.442, 0.6454, 0.9055], ["O", 0.6171, 0.6635, 0.3552], ["O", 0.4994, 0.8125, 0.9872], ["P", 0.232, 0.4023, 0.7309], ["P", 0.1602, 0.8453, 0.4253], ["O", 0.6864, 0.5471, 0.6743], ["O", 0.9697, 0.4994, 0.4457], ["P", 0.688, 0.6954, 0.0873], ["O", 0.7801, 0.9295, 0.3798], ["Sc", 0.7053, 0.8911, 0.2459], ["O", 0.6044, 0.4922, 0.4594], ["O", 0.4181, 0.9457, 0.7388], ["O", 0.8746, 0.5494, 0.6751], ["O", 0.3164, 0.8048, 0.1956], ["O", 0.1122, 0.8491, 0.881]]}, "structure_after_r2scan": {"lattice_angstrom": [[13.375, 0.466, 0.252], [0.466, 13.505, 0.268], [0.252, 0.268, 13.102]], "sites_fractional": [["Sc", 0.4928, 0.8347, 0.6638], ["P", 0.1903, 0.5732, 0.6307], ["P", 0.985, 0.4236, 0.4561], ["O", 0.581, 0.1241, 0.6299], ["P", 0.1117, 0.0946, 0.5758], ["O", 0.2309, 0.5691, 0.5278], ["P", 0.8271, 0.3444, 0.5874], ["O", 0.2881, 0.9651, 0.2362], ["O", 0.8934, 0.8587, 0.0231], ["O", 0.9762, 0.7139, 0.691], ["O", 0.7202, 0.8089, 0.9866], ["P", 0.9893, 0.0347, 0.7517], ["O", 0.3632, 0.7817, 0.8873], ["O", 0.0651, 0.9101, 0.4752], ["O", 0.659, 0.7617, 0.1621], ["O", 0.5726, 0.9639, 0.003], ["O", 0.199, 0.6703, 0.6924], ["O", 0.1431, 0.7712, 0.3626], ["P", 0.8987, 0.5819, 0.9067], ["P", 0.0053, 0.0035, 0.4205], ["P", 0.6939, 0.6751, 0.6407], ["P", 0.6088, 0.0319, 0.5806], ["O", 0.8245, 0.8684, 0.5768], ["O", 0.8325, 0.7002, 0.1001], ["O", 0.8206, 0.8966, 0.8491], ["O", 0.5879, 0.7054, 0.6212], ["O", 0.5622, 0.888, 0.3514], ["P", 0.9019, 0.7869, 0.1312], ["P", 0.3387, 0.8594, 0.1894], ["O", 0.156, 0.2028, 0.5607], ["O", 0.4052, 0.9967, 0.3745], ["O", 0.5347, 0.7782, 0.8102], ["O", 0.8169, 0.5068, 0.8432], ["O", 0.1073, 0.3718, 0.4829], ["O", 0.1243, 0.3461, 0.6822], ["O", 0.2374, 0.0945, 0.3677], ["O", 0.7557, 0.7335, 0.7033], ["O", 0.8982, 0.0068, 0.4741], ["P", 0.291, 0.0, 0.3476], ["O", 0.7991, 0.3983, 0.6965], ["P", 0.4832, 0.9029, 0.0277], ["P", 0.4956, 0.937, 0.4296], ["O", 0.1915, 0.0188, 0.593], ["O", 0.7529, 0.9888, 0.9976], ["O", 0.7251, 0.0298, 0.5382], ["O", 0.9232, 0.5273, 0.0], ["P", 0.7159, 0.629, 0.4248], ["P", 0.9848, 0.6053, 0.7107], ["O", 0.55, 0.0254, 0.4752], ["O", 0.6314, 0.1314, 0.05], ["O", 0.3514, 0.763, 0.6513], ["O", 0.8069, 0.2413, 0.5926], ["P", 0.4793, 0.7298, 0.8994], ["O", 0.0319, 0.1137, 0.6644], ["O", 0.2373, 0.9226, 0.8832], ["O", 0.4032, 0.9486, 0.9484], ["O", 0.1908, 0.8512, 0.7208], ["O", 0.6829, 0.6293, 0.0237], ["O", 0.2867, 0.8391, 0.0974], ["O", 0.8636, 0.684, 0.876], ["O", 0.997, 0.5595, 0.819], ["O", 0.0146, 0.0108, 0.3108], ["P", 0.1567, 0.3143, 0.5685], ["O", 0.9372, 0.3739, 0.5678], ["O", 0.4465, 0.9152, 0.1367], ["P", 0.8, 0.946, 0.494], ["P", 0.6554, 0.0263, 0.066], ["P", 0.2418, 0.7729, 0.6498], ["O", 0.0977, 0.9984, 0.7995], ["O", 0.074, 0.5567, 0.6459], ["O", 0.9228, 0.0879, 0.823], ["O", 0.9473, 0.3678, 0.375], ["O", 0.7531, 0.6518, 0.5341], ["O", 0.455, 0.8737, 0.5163], ["P", 0.7987, 0.886, 0.9614], ["Sc", 0.8684, 0.8308, 0.7203], ["P", 0.8012, 0.5058, 0.7307], ["O", 0.5984, 0.9317, 0.638], ["O", 0.6615, 0.975, 0.1693], ["O", 0.191, 0.7912, 0.5472], ["O", 0.839, 0.8446, 0.2101], ["O", 0.7956, 0.5474, 0.3786], ["O", 0.2921, 0.3193, 0.7876], ["O", 0.7596, 0.4194, 0.5178], ["O", 0.2506, 0.9106, 0.4198], ["O", 0.962, 0.945, 0.6955], ["O", 0.0052, 0.752, 0.1435], ["P", 0.3511, 0.8952, 0.8624], ["P", 0.1414, 0.8915, 0.827], ["P", 0.7228, 0.4568, 0.4078], ["O", 0.0483, 0.0941, 0.4779], ["O", 0.2368, 0.489, 0.7091], ["O", 0.2678, 0.3428, 0.586], ["O", 0.6998, 0.3851, 0.3364], ["O", 0.4769, 0.6245, 0.9197], ["O", 0.691, 0.7183, 0.3639], ["O", 0.5045, 0.7926, 0.0009], ["P", 0.2404, 0.372, 0.7061], ["P", 0.162, 0.8421, 0.4369], ["O", 0.7032, 0.5619, 0.6932], ["O", 0.9909, 0.5293, 0.468], ["P", 0.7168, 0.7144, 0.0732], ["O", 0.7665, 0.91, 0.3971], ["Sc", 0.6957, 0.858, 0.2686], ["O", 0.6374, 0.5447, 0.4426], ["O", 0.3885, 0.9261, 0.7591], ["O", 0.8901, 0.5552, 0.6691], ["O", 0.3746, 0.796, 0.2746], ["O", 0.078, 0.8208, 0.8769]]}, "run_times": ["r²SCAN and HSE06 on the channel's crystal in our DFT code (8 atoms): 8 s on 16 vCPUs (Intel Xeon).", "melt, quench and vibrations of the glass with PET-MAD, 6 runs (109 atoms): 1,900 to 3,343 s each on 4 vCPUs (AMD EPYC).", "r²SCAN relaxation of the glass in our DFT code, 5 runs (109 atoms): 352 to 1,828 s each on 16 vCPUs (AMD EPYC, Intel Xeon).", "levels of the glass in our DFT code, once with HSE06 and twice with dielectric-dependent PBE0, 5 runs (109 atoms): 217 to 313 s each on 16 vCPUs (AMD EPYC).", "r²SCAN relaxation of the glass in our DFT code, with no result: 1,020 s on 16 vCPUs (AMD EPYC).", "melt and quench of the insulator on the channel with PET-MAD, 10 runs (282 atoms): 973 to 2,030 s each on 16 vCPUs (AMD EPYC, Intel Xeon).", "r²SCAN relaxation of the stack in our DFT code, 10 runs (378 atoms): 335 to 942 s each on 16 vCPUs (AMD EPYC, Intel Xeon)."]}